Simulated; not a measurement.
{"formula": "AgInSe2", "space_group": "R-3m", "property": "thermal expansion", "method": {"name": "the quasi-harmonic approximation to first order (Grüneisen's relation), by finite displacements in r²SCAN", "program": "The DFT code for the forces and stresses, with our own scripts for the phonons and their sums", "known_error": "In our test of r²SCAN on 24 metals, mostly elements, the mean coefficient near 300 K was typically 10% from the measured one, and nine in ten were within 27%, while along an axis r²SCAN and PBEsol differed by up to 7 × 10⁻⁶/K in seven metals, and by 17 in a layered one."}, "notes": ["The phonons are frozen waves at 3 special wavevectors, in supercells of up to 16 atoms, with the crystal pulled and pushed by up to 0.8%.", "The modes and the stiffness are kept as at 0 K, so above 300 K a real crystal's coefficient usually rises further than these do.", "The full quasi-harmonic approximation, which lets the crystal soften as it swells, is no surer than the first order. Here the full approximation takes each frequency as a straight line in the strain. In our test on seven cubic crystals, a fifth to a third of its rise over the first-order value came from that simplification.", "In our test, a finer set of wavevectors typically moved the Grüneisen parameter of a group of modes by under 0.1, but by up to 0.4, and its mean frequency by up to 6%.", "The listed modes are at the volume of 0 K, and their Grüneisen parameters are for pressure from all sides. A single mode's is less sure than a group's, above all at a low frequency.", "In a metal the axes are much less sure than their mean.", "Left out are defects, melting and other changes of phase, and any anharmonicity beyond the modes' shift with strain.", "A mean coefficient is over the directions, and at one temperature unless a range is named. The bulk moduli are Reuss's bound. Those at 0 and 300 K are the static lattice's at those temperatures' volumes, so they have only the softening that comes from swelling. The modes are grouped by frequency, and their Grüneisen parameters are weighted by heat capacity. Those, the thermal pressures and any compliances are at the volume of 0 K with zero-point motion, and the mean coefficient is the thermal pressure over three times the modulus there.", "Wavevectors q are in the reciprocal axes of the conventional cell.", "The remaining notes are on the crystal's structure and ground state.", "A real form can lie above another if it is made at high pressure or temperature. DFT can also misrank two forms, as r²SCAN puts rutile above anatase, and hcp Co above bcc.", "r²SCAN puts Cu's and Ag's filled d levels too high, so such a compound's gap is typically 0.6 to 1.1 eV too narrow, and can close."], "caution": "Some of these results are doubtful; see the notes after them.", "values": {"mean_linear_expansion_at_300_K_1e-6_per_K": 23, "expansion_by_axis_at_300_K_1e-6_per_K": {"a": 17.4, "b": 17.4, "c": 34}, "thermal_pressure_by_axis_at_300_K_MPa_per_K": {"a": 4.3, "b": 4.3, "c": 4.7}, "compliances_at_0_K_per_TPa": {"S11 + S12": 9.26, "S13": -4.81, "S33": 16.1}, "mean_linear_expansion_by_temperature_1e-6_per_K": {"100 K": 20, "200 K": 22, "300 K": 23, "400 K": 23, "500 K": 23, "700 K": null, "1000 K": null, "1300 K": null}, "mean_linear_expansion_from_300_to_1000_K_1e-6_per_K": null, "fully_quasi_harmonic_expansion_at_300_K_1e-6_per_K": 29, "electrons_part_of_expansion_1e-6_per_K": -0.1, "mean_gruneisen_parameter_at_300_K": 2.48, "mean_frequency_by_third_of_the_modes_cm-1": {"lowest": 56, "middle": 99, "highest": 149}, "gruneisen_parameter_by_third_of_the_modes": {"lowest": 3.0, "middle": 2.7, "highest": 1.7}, "part_of_mean_expansion_by_third_of_the_modes_1e-6_per_K": {"lowest": 9.4, "middle": 8.4, "highest": 5.1}, "thermal_pressure_at_300_K_MPa_per_K": 4.5, "zero_point_swelling_percent_of_volume": 0.46, "volume_at_300_K_Å3_per_atom": 23.04, "density_at_300_K_g_per_cm3": 6.86, "static_bulk_modulus_GPa": 66, "bulk_modulus_at_0_K_GPa": 65, "bulk_modulus_at_300_K_GPa": 60, "heat_capacity_at_constant_pressure_at_300_K_J_per_K_mol_atoms": 25.7, "specific_heat_at_300_K_J_per_g_K": 0.271, "electrons_part_of_heat_capacity_J_per_K_mol_atoms": 0.1, "calculated_wavevectors": [{"at": "q = (1/4, 0, 1/4)", "percent_of_zone": 25.0, "modes_as_cm-1_and_gruneisen_parameter": [[41, 1.6], [42, 1.7], [60, 3.6], [66, 2.7], [79, 3.2], [80, 5.6], [96, 2.4], [117, 2.6], [135, 1.9], [139, 1.6], [151, 1.3], [170, 1.33]]}, {"at": "q = (0, 1/4, 5/4)", "percent_of_zone": 25.0, "modes_as_cm-1_and_gruneisen_parameter": [[38, 8.8], [40, 2.0], [52, 4.0], [63, 2.0], [78, 3.9], [80, 3.4], [99, 2.7], [124, 2.6], [133, 2.0], [137, 1.7], [148, 1.4], [172, 1.25]]}, {"at": "q = (1/4, 1/4, 3/4)", "percent_of_zone": 50.0, "modes_as_cm-1_and_gruneisen_parameter": [[49, 2.2], [56, 3.6], [68, 2.2], [73, 3.0], [92, 2.1], [95, 2.2], [109, 2.2], [121, 2.1], [133, 2.2], [150, 1.5], [155, 1.9], [165, 1.7]]}]}, "measured": ["Measured on AgInSe2 (chalcopyrite, I-42d): bulk modulus 42 GPa.", "Measured on AgInSe2 (chalcopyrite, I-42d): density 5.8 g/cm³.", "Measured on AgInSe2 (chalcopyrite, I-42d): density 5.81 g/cm³ (X-ray).", "Measured on AgInSe2 (I-42d): linear thermal expansion coefficient 1.9 10⁻⁶/K (300 K).", "Measured on AgInSe2 (chalcopyrite, I-42d): linear thermal expansion coefficient -0.5 10⁻⁶/K (301 K, average over axes, X-ray powder diffraction).", "Measured on AgInSe2 (chalcopyrite, I-42d): linear thermal expansion coefficient 4.73 10⁻⁶/K (along c, 301 K, X-ray powder diffraction).", "Measured on InAgSe2 (I-42d): volume 27.00 Å³/atom (diffraction).", "Measured on InAgSe2 (I-42d): volume 27.27 Å³/atom (diffraction)."], "structure": {"cell": {"a": 3.964, "c": 19.891}, "sites": [["Ag", "3a", 0, 0, 0], ["In", "3b", 0, 0, 0.5], ["Se", "6c", 0, 0, 0.2464]], "relaxed_in": "r²SCAN", "starting_structure": "a calculated one from the Materials Project"}, "ground_state": {"method": "r²SCAN", "program": "dft", "energy_above_hull_meV_per_atom": 66, "magnetic_order": "none"}, "notes_on_the_results": {"notes": ["The wavevectors were chosen by the learned potentials PET-OMAD and PET-MAD, which give 22.7 and 22.3 × 10⁻⁶/K for the mean coefficient at 300 K, on structures that the potentials relaxed and DFT didn't. In our tests such a set typically missed a denser one's mean coefficient by 1%, and one time in ten by 4%, and an axis by three times as much.", "By 700 K its length along an axis has changed by over 1.7%, beyond which this first-order theory isn't trusted. At face value, and if the crystal stays solid, its mean coefficients in 10⁻⁶/K are 23.1 at 700 K, 23.1 at 1000 K, 23.0 at 1300 K and an average of 23.1 from 300 to 1000 K, none of which is counted as a result.", "No mode at these wavevectors has a negative Grüneisen parameter.", "In DFT the crystal has no imaginary mode at the wavevectors that were calculated for these numbers, near the volume that zero-point motion gives it. The electrons are smeared by 0.25 eV, which can hide an instability that comes from states near the Fermi level. The crystal is stable throughout the zone in the learned potentials PET-OMAD, PET-MAD and PET-OMat, on structures that the potentials relaxed and DFT didn't.", "A separate calculation of its harmonic spectrum, by frozen waves, found no imaginary mode at its own wavevectors.", "The remaining notes are on the crystal's structure and ground state.", "The crystal lies 66 meV per atom above another structure of this formula, a measured one (COD 1509409) in space group I-42d."]}, "run_times": {"this_property": ["The learned potential PET-OMAD, relaxation, and quasi-harmonic phonons in supercells (4-atom unit cell): 36 s on 4 vCPUs (AMD EPYC).", "The learned potential PET-MAD, relaxation, and quasi-harmonic phonons in supercells (4-atom unit cell): 47 s on 4 vCPUs (AMD EPYC).", "The learned potential PET-OMat, relaxation, and quasi-harmonic phonons in supercells (4-atom unit cell): 38 s on 4 vCPUs (AMD EPYC).", "r²SCAN single point, 12 runs (4 atoms, 1,728 k-points): 16 to 33 s each on 4 vCPUs (Intel Xeon), summing to 4.6 min.", "r²SCAN single point, 56 runs (16 atoms): from 12 s to 59 s (both of those: 100 k-points) on 16 vCPUs, summing to 23 min.", "Together these used 6.7 vCPU-hours."]}}